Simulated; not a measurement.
{"formula": "V2Ru5Si", "space_group": "Pbam", "property": "Bader charges", "method": {"name": "r²SCAN, with Bader's analysis of the density", "program": "our DFT code", "known_error": "In our tests on over 100 crystals, our DFT code's and VASP's mean charges of an element differed by 0.01 e in the median, and by about 0.3 e at most, in perchlorates, where our DFT code's match a calculation with all the electrons."}, "notes": ["Sites are numbered by element in the order of the structure's list, and are given only where an element's atoms differ by 0.05 e or more.", "A Bader charge is not an oxidation state: in a salt it's usually smaller, and in an alloy it also counts how the atoms share the space.", "Our own script averages the atoms' charges, and gives any maximum of the density on a bond between two like atoms of a non-metal or metalloid to those atoms.", "Electrons between the atoms, as in an electride, count as an atom's unless the density has a maximum there."], "structure": {"cell": {"a": 5.2, "b": 10.006, "c": 4.042}, "sites": [["V", "4g", 0.1498, 0.138, 0], ["Ru", "2b", 0, 0, 0.5], ["Ru", "4g", 0.1732, 0.3904, 0], ["Ru", "4h", 0.1238, 0.7339, 0.5], ["Si", "2d", 0, 0.5, 0.5]], "relaxed_in": "r²SCAN", "starting_structure": "a calculated one from the Alexandria database"}, "values": {"mean_charges_e": {"V": 1.21, "Ru": -0.6, "Si": 0.6}, "charges_of_unlike_sites_e": {"Ru1": -0.58, "Ru2": -0.68, "Ru3": -0.54}, "mean_basin_volumes_Å3": {"V": 8.8, "Ru": 15.5, "Si": 10.1}}, "ground_state": {"method": "r²SCAN", "program": "our DFT code", "energy_above_hull_meV_per_atom": 0, "magnetic_order": "none"}, "run_times": {"this_property": ["Our DFT code, r²SCAN single point with Bader charges (16 atoms, 448 k-points): 27 s on 16 vCPUs (AMD EPYC)."]}}